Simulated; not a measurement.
{"series": "Wet etching by H₃PO₄, with 3 further water molecules: Si(OSiH₃)₂R–OSiH₃", "what_changes": "the group R on the centre", "about": "These values are gathered from the members' own records, and the series may have further members that aren't given here. A pair of members is compared in the methods that have both. The methods disagree on it if two put it in opposite orders, each by more than any stated margin, and it's otherwise too close to tell if one is within that margin. Signs are counted likewise. A percentage is null where the mean size is within the margin. Agreement between methods doesn't show that they're right.", "quantities": [{"quantity": "the free-energy barrier at 25 °C, in kJ/mol, as the largest rise from the separate reactants, their complex or an intermediate", "methods_and_checks": ["Each cluster is a free molecule, whose name gives the bond that breaks after a dash, or as atoms 1 and 2 of its SMILES, and one step's rate isn't a film's etch rate. The functionals' values are def2-TZVPD single points by PySCF 2.15.1, in SMD water unless another continuum is named, on B3LYP-D4's structures, which a learned potential proposed, and with B3LYP-D4's vibrations. Any CCSD(T) is Psi4 1.11's DLPNO, with MP2's correction to the basis limit and ωB97M-V's solvation. The separate reactants are the cluster alone, and the etchant with its waters, each at 1 mol/L but for water, which is pure. Every method's barrier is along the path whose top is the lowest found by ωB97M-V, though it may start from a minimum beside that path, and every method's highest free energy is on that same path, which needn't be the lowest by the other methods. These calculations missed their check against measurements. ωB97M-V's barriers are 13 kJ/mol (17%) off on average for molecules in water, and order 49 of 53 clearly different pairs rightly, but its differences are about as far off as the measured ones are large. Against films' etch rates it's 27 kJ/mol (30%) off for Si, Ge and their compounds, and 44 (54%) too low for metals' oxides. It orders only 24 of 35 clear pairs of films rightly, and wrongly makes nitride faster than silica in dilute HF, and Ge slower than Si in H₂O₂."]}, {"quantity": "the path's highest free energy above the separate reactants at 25 °C, in kJ/mol", "methods_and_checks": ["Each cluster is a free molecule, whose name gives the bond that breaks after a dash, or as atoms 1 and 2 of its SMILES, and one step's rate isn't a film's etch rate. The functionals' values are def2-TZVPD single points by PySCF 2.15.1, in SMD water unless another continuum is named, on B3LYP-D4's structures, which a learned potential proposed, and with B3LYP-D4's vibrations. Any CCSD(T) is Psi4 1.11's DLPNO, with MP2's correction to the basis limit and ωB97M-V's solvation. The separate reactants are the cluster alone, and the etchant with its waters, each at 1 mol/L but for water, which is pure. Every method's barrier is along the path whose top is the lowest found by ωB97M-V, though it may start from a minimum beside that path, and every method's highest free energy is on that same path, which needn't be the lowest by the other methods. These calculations missed their check against measurements. ωB97M-V's barriers are 13 kJ/mol (17%) off on average for molecules in water, and order 49 of 53 clearly different pairs rightly, but its differences are about as far off as the measured ones are large. Against films' etch rates it's 27 kJ/mol (30%) off for Si, Ge and their compounds, and 44 (54%) too low for metals' oxides. It orders only 24 of 35 clear pairs of films rightly, and wrongly makes nitride faster than silica in dilute HF, and Ge slower than Si in H₂O₂."], "members": [{"member": "Si(OSiH₃)₂(OH)–OSiH₃", "ωB97M-V": 74.6, "PBE0-D3(BJ)": 75.9, "r²SCAN-D4": 74.3, "LC-ωPBE-D3(BJ)": 75.0, "ωB97M-V in C-PCM": 75.4}, {"member": "Si(OSiH₃)₂(O⁻)–OSiH₃", "PBE0-D3(BJ)": 9.7, "r²SCAN-D4": 6.9, "LC-ωPBE-D3(BJ)": 6.9, "ωB97M-V in C-PCM": -10.6}, {"member": "Si(OSiH₃)₂F–OSiH₃", "ωB97M-V": 57.1, "PBE0-D3(BJ)": 57.8, "LC-ωPBE-D3(BJ)": 56.7, "ωB97M-V in C-PCM": 62.7}, {"member": "Si(OSiH₃)₂Cl–OSiH₃", "ωB97M-V": 79.3, "PBE0-D3(BJ)": 71.5, "r²SCAN-D4": 68.9, "LC-ωPBE-D3(BJ)": 72.9, "ωB97M-V in C-PCM": 83.4}, {"member": "Si(OSiH₃)₂(CH₃)–OSiH₃", "ωB97M-V": 88.0, "PBE0-D3(BJ)": 87.5, "r²SCAN-D4": 83.4, "LC-ωPBE-D3(BJ)": 83.6, "ωB97M-V in C-PCM": 93.5}, {"member": "Si(OSiH₃)₂(NH₂)–OSiH₃", "ωB97M-V": 40.8, "PBE0-D3(BJ)": 42.7, "r²SCAN-D4": 36.4, "LC-ωPBE-D3(BJ)": 37.9, "ωB97M-V in C-PCM": 55.0}, {"member": "Si(OSiH₃)₂(OCH₃)–OSiH₃", "ωB97M-V": 71.8, "PBE0-D3(BJ)": 75.5, "LC-ωPBE-D3(BJ)": 71.1, "ωB97M-V in C-PCM": 76.2}, {"member": "Si(OPO(OH)₂)(OSiH₃)₂–OSiH₃", "ωB97M-V": 36.6, "PBE0-D3(BJ)": 30.6, "r²SCAN-D4": 29.4, "LC-ωPBE-D3(BJ)": 32.7, "ωB97M-V in C-PCM": 32.1}, {"member": "Si(OSiH₃)₂(SiH₃)–OSiH₃", "ωB97M-V": 76.5, "PBE0-D3(BJ)": 75.3, "r²SCAN-D4": 72.9, "LC-ωPBE-D3(BJ)": 73.7, "ωB97M-V in C-PCM": 84.4}]}, {"quantity": "the free energy of the whole reaction with the neutral reagent, between separate molecules with no explicit water at 25 °C, in kJ/mol", "methods_and_checks": ["Each cluster is a free molecule, whose name gives the bond that breaks after a dash, or as atoms 1 and 2 of its SMILES, and one step's rate isn't a film's etch rate. The functionals' values are def2-TZVPD single points by PySCF 2.15.1, in SMD water unless another continuum is named, on B3LYP-D4's structures, which a learned potential proposed, and with B3LYP-D4's vibrations. Any CCSD(T) is Psi4 1.11's DLPNO, with MP2's correction to the basis limit and ωB97M-V's solvation. The separate reactants are the cluster alone, and the etchant with its waters, each at 1 mol/L but for water, which is pure.", "Against eight measured equilibria, ωB97M-V's net reactions are 28 kJ/mol (109%) too favourable for the four in which HF replaces a borate's OH, and 6 (47%) off on average for the rest."], "members": [{"member": "Si(OSiH₃)₂(OH)–OSiH₃", "ωB97M-V": 7.9, "PBE0-D3(BJ)": 8.6, "r²SCAN-D4": 9.6, "LC-ωPBE-D3(BJ)": 6.5, "CCSD(T)": 9.9, "ωB97M-V in C-PCM": 12.2}, {"member": "Si(OSiH₃)₂(O⁻)–OSiH₃", "note": "The form of O=P(O)(O)O[Si]([O-])(O[SiH3])O[SiH3] that is used has O(P) and OH(Si) in place of the named form's O(Si) and OH(P), since none was found that is clearly lower by ωB97M-V.", "ωB97M-V": -66.1, "PBE0-D3(BJ)": -65.7, "r²SCAN-D4": -63.3, "LC-ωPBE-D3(BJ)": -69.7, "CCSD(T)": -66.9, "ωB97M-V in C-PCM": -70.1}, {"member": "Si(OSiH₃)₂F–OSiH₃", "ωB97M-V": 15.3, "PBE0-D3(BJ)": 15.4, "r²SCAN-D4": 16.6, "LC-ωPBE-D3(BJ)": 13.8, "CCSD(T)": 17.0, "ωB97M-V in C-PCM": 20.5}, {"member": "Si(OSiH₃)₂Cl–OSiH₃", "ωB97M-V": 20.8, "PBE0-D3(BJ)": 21.1, "r²SCAN-D4": 22.7, "LC-ωPBE-D3(BJ)": 18.7, "CCSD(T)": 22.6, "ωB97M-V in C-PCM": 25.7}, {"member": "SiH(OSiH₃)₂–OSiH₃", "ωB97M-V": 12.5, "PBE0-D3(BJ)": 13.8, "r²SCAN-D4": 14.5, "LC-ωPBE-D3(BJ)": 11.6, "CCSD(T)": 14.3, "ωB97M-V in C-PCM": 16.7}, {"member": "Si(OSiH₃)₂(CH₃)–OSiH₃", "ωB97M-V": 7.2, "PBE0-D3(BJ)": 9.1, "r²SCAN-D4": 9.4, "LC-ωPBE-D3(BJ)": 6.7, "CCSD(T)": 9.0, "ωB97M-V in C-PCM": 10.6}, {"member": "Si(OSiH₃)₂(NH₂)–OSiH₃", "note": "The form of N[Si](O[SiH3])(O[SiH3])OP(=O)(O)O that is used has NH₃(Si) and O(P) in place of the named form's NH₂(Si) and OH(P), since none was found that is clearly lower by ωB97M-V.", "ωB97M-V": -0.4, "PBE0-D3(BJ)": -4.2, "r²SCAN-D4": -4.6, "LC-ωPBE-D3(BJ)": -4.0, "CCSD(T)": -1.0, "ωB97M-V in C-PCM": 8.7}, {"member": "Si(OSiH₃)₂(OCH₃)–OSiH₃", "ωB97M-V": 6.9, "PBE0-D3(BJ)": 7.8, "r²SCAN-D4": 8.7, "LC-ωPBE-D3(BJ)": 5.6, "CCSD(T)": 8.8, "ωB97M-V in C-PCM": 10.0}, {"member": "Si(OPO(OH)₂)(OSiH₃)₂–OSiH₃", "ωB97M-V": -2.9, "PBE0-D3(BJ)": -6.3, "r²SCAN-D4": -6.6, "LC-ωPBE-D3(BJ)": -4.1, "CCSD(T)": -1.1, "ωB97M-V in C-PCM": -11.6}, {"member": "Si(OSiH₃)₂(SiH₃)–OSiH₃", "ωB97M-V": 13.0, "PBE0-D3(BJ)": 14.4, "r²SCAN-D4": 15.5, "LC-ωPBE-D3(BJ)": 12.0, "CCSD(T)": 14.7, "ωB97M-V in C-PCM": 17.2}], "agreement": {"margin": 4.0, "all methods": {"on_each_member's_sign": {"agree": 8, "disagree": 1, "too_close_to_tell": 1}, "on_each_pair's_order": {"agree": 35, "disagree": 0, "too_close_to_tell": 10}}, "PBE0-D3(BJ) against ωB97M-V": {"on_each_member's_sign": {"agree": 8, "disagree": 0, "too_close_to_tell": 2}, "on_each_pair's_order": {"agree": 38, "disagree": 0, "too_close_to_tell": 7}, "mean_difference": -0.02, "mean_absolute_difference_as_percent_of_the_mean_size": 9.3, "mean_absolute_difference_in_changes_between_members_as_percent_of_their_mean_size": 9.4}, "r²SCAN-D4 against ωB97M-V": {"on_each_member's_sign": {"agree": 8, "disagree": 0, "too_close_to_tell": 2}, "on_each_pair's_order": {"agree": 38, "disagree": 0, "too_close_to_tell": 7}, "mean_difference": 0.83, "mean_absolute_difference_as_percent_of_the_mean_size": 15.8, "mean_absolute_difference_in_changes_between_members_as_percent_of_their_mean_size": 11.3}, "LC-ωPBE-D3(BJ) against ωB97M-V": {"on_each_member's_sign": {"agree": 8, "disagree": 0, "too_close_to_tell": 2}, "on_each_pair's_order": {"agree": 38, "disagree": 0, "too_close_to_tell": 7}, "mean_difference": -1.71, "mean_absolute_difference_as_percent_of_the_mean_size": 11.2, "mean_absolute_difference_in_changes_between_members_as_percent_of_their_mean_size": 5.4}, "CCSD(T) against ωB97M-V": {"on_each_member's_sign": {"agree": 8, "disagree": 0, "too_close_to_tell": 2}, "on_each_pair's_order": {"agree": 38, "disagree": 0, "too_close_to_tell": 7}, "mean_difference": 1.31, "mean_absolute_difference_as_percent_of_the_mean_size": 10.4, "mean_absolute_difference_in_changes_between_members_as_percent_of_their_mean_size": 4.4}, "ωB97M-V in C-PCM against ωB97M-V": {"on_each_member's_sign": {"agree": 8, "disagree": 0, "too_close_to_tell": 2}, "on_each_pair's_order": {"agree": 35, "disagree": 0, "too_close_to_tell": 10}, "mean_difference": 2.57, "mean_absolute_difference_as_percent_of_the_mean_size": 33.4, "mean_absolute_difference_in_changes_between_members_as_percent_of_their_mean_size": 23.8}}}]}